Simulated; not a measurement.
{"property": "local vibrational modes of a defect", "host": "bulk 2H-WSe₂", "formula": "WSe2", "defect": "Mo on a site of W paired with an interstitial H", "symbol": "Mo_W–H_i", "charge": "0", "space_group_of_the_host": "P6_3/mmc", "series": ["Local modes of an interstitial H paired with another defect, in bulk 2H-WSe₂", "Local modes of Mo_W–H_i in bulk 2H-WSe₂, by charge", "Local modes of Mo_W–H_i(0) across hosts"], "method": "Every value is calculated by DFT, and not measured, in the plane-wave PAW program VASP 6.6.1, and is in the meta-GGA r²SCAN unless it's under another method's name. The cell has 120 sites, on the measured lattice (Schutte et al., Journal of Solid State Chemistry, 1987, doi:10.1016/0022-4596(87)90057-0), with one mean-value k-point, a cutoff of 500 eV and the PAW files H_GW, Mo_sv_GW, Se_GW and W_sv_GW. Each run began with a rough one in PBEsol. The form and spin that it starts from were the lowest at this charge in HSE06, in a search of many sites, shapes and spins in our DFT code, on an earlier build, in which this charge is stable for some Fermi levels. That leaves out states whose carrier spreads into the host's bands. Such a search misses a lower form in about 4% of cases. r²SCAN relaxed that start, and moved the light atom (H#1) by ±0.02 Å along three axes. The other force constants began as the perfect supercell's in r²SCAN, with guessed springs for new bonds. Those that a local mode needs were then calculated, by further moves along it, until at least 95% of it lay along calculated moves. That analysis is by our own code. To compare methods, r²SCAN, the screened hybrid HSE06 and the GGAs PBEsol and RPBE were each set to relax the defect in a cell of 72 sites with one k-point, and to move it there along the highest of those modes, up to three (only the highest of a degenerate set), allowing for a small change in their shape. All keep that one lattice. Each method's own would change its values. There is no dispersion term, spin–orbit coupling, temperature or zero-point expansion of the lattice.", "lab_check": "For modes of H, r²SCAN passed a check against 43 measured lines, mostly stretches, in Si, Ge, III–V and II–VI compounds and oxides. Taking the anharmonic fundamental where one is given, it was 3.3% off on average and 12% at worst, and its changes between defects in one host were 15% off, with the right sign in all 61 that were over 3%. Ten of those stretches have only a harmonic value, which was 5% too high on average. With the same anharmonic shifts, HSE06 was about 4% off (mostly too high), PBEsol 6% (mostly too low) and RPBE 3%. Over both H and heavier atoms, 45 isotope shifts were 4.6% off. Most of the measured lines were read in abstracts, reviews and tables, and no mode in a gap of the host's bands was among them.", "known_error": "Most defects' modes in such crystals differ by under 3% between this cell and a smaller one. But among those for which the smaller was given up, as here, they differed by up to 15%, and no cell larger than this one was tried. Harder PAW files at 950 eV changed 115 defects' modes by 0.5% on average and 7% at most. Moving every atom changed three defects' by at most 0.2%. A mode near a band's edge can count as local in one cell and not in another, and one can be missed if it's weakly localised, above all in a gap, or if it lies mostly on a displaced neighbour. Under 1,000 cm⁻¹ HSE06's values, which come from its forces, are now and then rough. ", "definitions": "A local mode here lies outside the perfect crystal's phonon bands (over 1% above their top, or in a gap and 2.5% clear of them), and has at least 30% of its kinetic energy on the light atoms and their neighbours. The defect's other atoms may have modes of their own, which are given apart, and only where they were calculated and lie over 2% above the bands. The point group is that of the atoms within about 3 Å of the defect, to 0.05 Å. Modes that it makes degenerate are given as one, at their mean, since the cell's shape and its k-points can split them, and can lower the point group too. Wavenumbers are harmonic unless they're called anharmonic, and are for each element's commonest isotope. Whether a mode shows in infrared absorption or Raman scattering isn't calculated. A light atom's force constants and own wavenumbers are with every other atom held, along its three principal axes, and aren't lines of a spectrum. Its quartiles are those of the wavenumbers among which its kinetic energy along that axis is shared once all atoms move. Inside the host's bands these are rough, since they rest mostly on the perfect crystal's force constants, and are no sharp lines. A small v is a vacancy.", "notes": ["A smaller cell, of 72 sites, was tried first and given up. A light atom's bond came out 0.5% off the search's.", "PBEsol has no values, as by our test it relaxed to another structure, or put the unpaired electrons elsewhere."], "structure_in_r²SCAN": {"shape": "One H lies between the sites, with 2 W at 1.85 Å and 1 Mo at 2.20 Å. One Mo lies on a 6-fold site of W, with 1 H at 2.20 Å, 6 Se at 2.48 to 2.58 Å and 2 W at 3.13 Å. Those two atoms are 2.20 Å apart.", "point_group": "C2v", "atoms_Å": {"H#1": "0.000 0.000 0.000", "W#2": "1.623 -0.884 0.001", "W#3": "-1.623 -0.892 0.000", "Mo#4": "0.000 2.202 0.001"}, "largest_force_left_eV/Å": 0.008}, "electrons_in_r²SCAN": {"net_spin_μB": 1, "moments_in_the_atoms'_spheres_μB": {"W#2": 0.05, "W#3": 0.05, "Mo#4": 0.63}, "least_gap_within_one_spin_at_the_k_point_eV": 0.59, "energies_of_other_net_spins_above_it_unrelaxed_with_72_sites_and_one_k_point_eV": {"3 μB": 1.64}}, "top_of_the_host's_phonon_bands_in_r²SCAN": "313 cm⁻¹, from the force constants of a perfect cell of 120 sites. Those lack the long-range field of the longest longitudinal optical waves, which may lie higher, or in a gap. Without that field a gap among the optical bands can also close, and a mode in it then isn't listed.", "local_modes": [{"r²SCAN_wavenumber_cm⁻¹": 1327, "degeneracy": 1, "lies": "324% above the host's phonon bands", "shares_of_its_kinetic_energy": {"H#1": 0.99}, "moves_for_a_longest_of_1": {"H#1": "-1.00 0.02 0.00"}, "changes_of_bonds_with_those_moves": {"H#1–W#2": 0.89, "H#1–W#3": -0.87}, "direction_of_H#1's_move": "90° from the c axis", "isotopes_in_r²SCAN": [{"change": "D in place of H at H#1", "wavenumber_cm⁻¹": 941, "shift_cm⁻¹": -386.0, "ratio_of_H's_to_D's": 1.41}], "by_method_with_72_sites_and_one_k_point_cm⁻¹": {"r²SCAN": 1304, "HSE06": 1353, "RPBE": 1262}, "methods'_range_as_%_of_their_mean": 7.0}, {"r²SCAN_wavenumber_cm⁻¹": 1119, "degeneracy": 1, "lies": "257% above the host's phonon bands", "shares_of_its_kinetic_energy": {"H#1": 0.99}, "moves_for_a_longest_of_1": {"H#1": "-0.02 -1.00 0.01"}, "changes_of_bonds_with_those_moves": {"H#1–W#2": -0.46, "H#1–W#3": -0.5, "H#1–Mo#4": 1.0}, "direction_of_H#1's_move": "89° from the c axis", "isotopes_in_r²SCAN": [{"change": "D in place of H at H#1", "wavenumber_cm⁻¹": 794, "shift_cm⁻¹": -324.9, "ratio_of_H's_to_D's": 1.409}], "by_method_with_72_sites_and_one_k_point_cm⁻¹": {"r²SCAN": 1106, "HSE06": 1192, "RPBE": 1002}, "methods'_range_as_%_of_their_mean": 17.2}, {"r²SCAN_wavenumber_cm⁻¹": 857, "degeneracy": 1, "lies": "174% above the host's phonon bands", "shares_of_its_kinetic_energy": {"H#1": 0.99}, "moves_for_a_longest_of_1": {"H#1": "0.00 -0.01 -1.00"}, "direction_of_H#1's_move": "1° from the c axis", "isotopes_in_r²SCAN": [{"change": "D in place of H at H#1", "wavenumber_cm⁻¹": 608, "shift_cm⁻¹": -248.9, "ratio_of_H's_to_D's": 1.41}], "by_method_with_72_sites_and_one_k_point_cm⁻¹": {"r²SCAN": 866, "HSE06": 852, "RPBE": 807}, "methods'_range_as_%_of_their_mean": 7.0}], "light_atoms_in_r²SCAN": [{"atom": "H#1", "neighbours_Å": {"W#2": 1.848, "W#3": 1.851, "Mo#4": 2.202}, "principal_axes": [{"axis": "-1.00 0.02 0.00", "force_constant_eV/Å²": 6.5, "own_wavenumber_cm⁻¹": 1324, "quartiles_cm⁻¹": [1330, 1330, 1330]}, {"axis": "0.02 1.00 -0.01", "force_constant_eV/Å²": 4.61, "own_wavenumber_cm⁻¹": 1116, "quartiles_cm⁻¹": [1120, 1120, 1120]}, {"axis": "0.00 0.01 1.00", "force_constant_eV/Å²": 2.71, "own_wavenumber_cm⁻¹": 855, "quartiles_cm⁻¹": [860, 860, 860]}], "harmonic_zero_point_energy_saved_by_D_meV": 60}], "bonds_by_method_with_72_sites_and_one_k_point_Å": {"mean from H#1 to W#2 and W#3": {"r²SCAN": 1.853, "HSE06": 1.847, "RPBE": 1.888}}, "host_crystal": {"primitive_cell_Å": ["3.2820 0.0000 0.0000", "-1.6410 2.8423 0.0000", "0.0000 0.0000 12.9600"], "supercell_matrices": {"120 sites": [[0, -4, 0], [1, 0, 1], [-5, -3, 0]], "72 sites": [[-2, 2, 0], [-4, -2, 0], [1, 0, 1]]}}, "run_times": ["r²SCAN relaxation, force constants and local modes, in VASP, in the small cell (73 atoms): 2,020 s on 32 vCPUs (AMD EPYC).", "r²SCAN relaxation, force constants and local modes, in VASP, in the main cell (121 atoms): 13,238 s on 32 vCPUs (AMD EPYC).", "r²SCAN relaxation and displacements, in VASP, in the small cell (73 atoms): 1,548 s on 32 vCPUs (Intel Xeon).", "HSE06 relaxation and displacements, in VASP, in the small cell (73 atoms): 26,459 s on 32 vCPUs (Intel Xeon).", "PBEsol relaxation and displacements, in VASP, in the small cell (73 atoms): 769 s on 32 vCPUs (Intel Xeon).", "RPBE relaxation and displacements, in VASP, in the small cell (73 atoms): 866 s on 32 vCPUs (Intel Xeon).", "r²SCAN single point at another spin, in VASP, in the small cell (73 atoms): 217 s on 32 vCPUs (AMD EPYC)."]}